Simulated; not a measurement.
{"formula": "C11H12O5", "space_group": "Cc", "property": "spin–orbit splittings at the band edges", "method": {"name": "r²SCAN with spin–orbit coupling", "program": "dft", "known_error": "In our tests on 11 semiconductors with no atom heavier than tellurium, r²SCAN's split-off energies were typically 5% under the measured ones (in Carrier and Wei, arXiv:cond-mat/0403409), while its gaps are usually too narrow, and its spin splittings have had only one test against measurement (Sakano et al., arXiv:1205.3005)."}, "notes": ["The bands, and so the gap, were made self-consistent with spin–orbit coupling, with no atom moved.", "Coordinates of k are in the reciprocal axes of the conventional cell.", "The remaining notes are on the crystal's structure and ground state.", "In a crystal of molecules, the gap in r²SCAN+rVV10 was typically 35 to 45% narrower than by G₀W₀ in our tests."], "structure": {"cell": {"a": 6.028, "b": 12.18, "c": 13.332, "beta": 92.59}, "sites": [["C", "4a", 0, 0.0033, 0], ["C", "4a", 0.0095, 0.1314, 0.3605], ["C", "4a", 0.0481, 0.2772, 0.624], ["C", "4a", 0.1295, 0.4305, 0.2356], ["C", "4a", 0.1464, 0.1519, 0.9211], ["C", "4a", 0.2501, 0.1346, 0.3719], ["C", "4a", 0.2546, 0.0057, 0.5162], ["C", "4a", 0.3233, 0.0322, 0.6249], ["C", "4a", 0.3358, 0.1159, 0.993], ["C", "4a", 0.3548, 0.1874, 0.0844], ["C", "4a", 0.3616, 0.081, 0.4452], ["H", "4a", 0.041, 0.4136, 0.9527], ["H", "4a", 0.0587, 0.2261, 0.6903], ["H", "4a", 0.0558, 0.3586, 0.2696], ["H", "4a", 0.0976, 0.5045, 0.2784], ["H", "4a", 0.1294, 0.2404, 0.9162], ["H", "4a", 0.1629, 0.1174, 0.8459], ["H", "4a", 0.2041, 0.2995, 0.5916], ["H", "4a", 0.1995, 0.2085, 0.1186], ["H", "4a", 0.3071, 0.4202, 0.2281], ["H", "4a", 0.3333, 0.1838, 0.3174], ["H", "4a", 0.4125, 0.489, 0.0683], ["H", "4a", 0.4957, 0.1123, 0.9576], ["O", "4a", 0.0382, 0.4434, 0.1339], ["O", "4a", 0.2011, 0.0263, 0.6941], ["O", "4a", 0.4012, 0.3185, 0.7966], ["O", "4a", 0.3985, 0.4267, 0.9286], ["O", "4a", 0.4519, 0.3906, 0.4663]], "relaxed_in": "r²SCAN+rVV10", "starting_structure": "a measured one from the Crystallography Open Database"}, "values": {"r²SCAN_gap_without_the_coupling_eV": 3.85, "r²SCAN_gap_with_the_coupling_eV": 3.85, "valence_top_at": "near k = (0.56, 0, −0.17)", "conduction_bottom_at": "Γ", "valence_spin_splitting_meV": 0, "conduction_spin_splitting_meV": 0, "conduction_spin_splitting_coefficient_α_eV_Å": "under 0.05"}, "ground_state": {"method": "r²SCAN+rVV10", "program": "dft", "energy_above_hull_meV_per_atom": 268, "magnetic_order": "none"}, "notes_on_the_results": {"notes": ["Without the coupling, neither edge is a threefold level that lies clear of the other bands, so no split-off energy is given.", "Spins at the valence edge: the band's two branches lie within 1 meV of each other. The edge is a valley away from the k-points at which time reversal makes them meet, so it has no linear coefficient.", "Spins at the conduction edge: the band's two branches lie within 1 meV of each other. Near Γ they have no splitting that is linear in k, or one with a coefficient under 0.05 eV Å.", "The remaining notes are on the crystal's structure and ground state.", "Its volume ends 6% smaller than in the measured structure from which it began. The calculation leaves out thermal and zero-point expansion."]}, "run_times": {"this_property": ["r²SCAN single point, 2 runs (56 atoms): 19 s (24 k-points) and 19 s (80 k-points) on 16 vCPUs (Intel Xeon).", "r²SCAN single point with band energies, 2 runs (56 atoms, 24 k-points): 23 s (bands at 15 k-points) and 2.0 min (bands at 81 k-points) on 16 vCPUs (Intel Xeon).", "r²SCAN+SOC single point with band energies (56 atoms, 24 k-points, with a search for the band edges over many further k-points): 1.9 min on 16 vCPUs (Intel Xeon).", "Together these used 79 vCPU-minutes."]}}